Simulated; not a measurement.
{"formula": "BaIrGe3", "space_group": "I4mm", "property": "surface energy and work function", "of": {"face": "(1 0 1)", "terminations": ["half a plane of Ba, with Ge at 1.03 Å and Ir at 1.45 Å beneath it as cut", "half a plane of Ba, with Ge at 1.05 Å and Ge at 1.72 Å beneath it as cut"]}, "method": {"name": "r²SCAN on a slab", "program": "dft", "known_error": "In our r²SCAN tests, work functions were 0.2 eV too low on average and up to 0.7 (37 faces of 16 crystals), and five elements' mean surface energies within 21% of measurement; compounds' are untested."}, "notes": ["The surface stress is rough: in our test on one face of a metal, it went from 0.8 to 1.9 N/m with the mesh and the thickness.", "The cut leaves half of one plane on each side, and a face that ends in a whole plane can have very different values.", "The cut breaks 23.5 Ba–Ge (3.35 to 3.45 Å), 9.8 Ba–Ir (3.56 to 3.58 Å), 3.9 Ge–Ge (2.80 Å) and 3.9 Ir–Ge (2.51 Å) bonds per nm², for the two new faces together.", "The slab's two sides differ, so its energy and stress are their means, and any pair of numbers is in the order of the terminations.", "The slab is bare and stoichiometric. A learned potential (PET-OMat) chose its cut and starting positions, from which r²SCAN relaxed it, with its middle held. A reconstruction may have been missed, and no other thickness was tried.", "The values leave out spin–orbit coupling."], "values": {"mean_surface_energy_J_per_m2": 0.94, "work_function_eV": [2.67, 2.46], "mean_tensile_surface_stress_averaged_over_directions_N_per_m": 1.6, "outer_atoms_move_out_from_slab_middle_A": [{"Ba": -0.1}, {"Ba": -0.12}]}, "structure": {"cell": {"a": 4.565, "c": 10.23}, "sites": [["Ba", "2a", 0, 0, 0], ["Ir", "2a", 0, 0, 0.3482], ["Ge", "2a", 0, 0, 0.5883], ["Ge", "4b", 0, 0.5, 0.2473]], "relaxed_in": "r²SCAN", "starting_structure": "a calculated one from the Materials Project", "slab": {"atoms": 40, "thickness_A": 16.7, "surface_cell": {"a": 6.05, "b": 8.85, "gamma": 107.1}}}, "ground_state": {"method": "r²SCAN", "program": "dft", "energy_above_hull_meV_per_atom": 0, "magnetic_order": "none"}, "notes_on_the_results": {"notes": ["Another cut of this face gives 0.99 J/m², as the mean of its two sides."]}, "run_times": {"this_property": ["The learned potential PET-OMat, first guess at the structure, which DFT may not use (5 atoms): 8 s on 4 vCPUs (Intel Xeon).", "The learned potential PET-OMat, screening and relaxations of candidate slabs, 3 runs (at most 112 atoms): from 27 s (1 face) to 2.2 min (12 faces) on 16 vCPUs, summing to 3.4 min.", "r²SCAN relaxation in a fixed cell, 5 runs (cell with vacuum): from 17 s (15 atoms, 64 k-points, 5 steps) to 3.5 min (40 atoms, 30 k-points, 9 steps) on 16 vCPUs, summing to 6.5 min.", "r²SCAN single point, 7 runs: from 40 s (10 atoms, 1,053 k-points) to 2.8 min (40 atoms, 63 k-points, cell with vacuum) on 16 vCPUs (AMD EPYC), summing to 8.4 min.", "r²SCAN single point, 3 runs: from 29 s (15 atoms, 144 k-points, cell with vacuum) to 52 s (5 atoms, 2,304 k-points) on 4 vCPUs (AMD EPYC), summing to 2.0 min.", "Together these used 5.0 vCPU-hours.", "These runs were for 5 cuts of its faces together."]}}